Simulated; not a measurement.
{"material": "amorphous SiO₂/largely crystalline HfO₂ with an oxide layer of 50% Ga and 50% Sc, at 3.6×10¹⁴ cations/cm²", "family": "thinner and thicker dipole layers between amorphous silica and largely crystalline hafnia", "design": {"dopant": "Sc", "codopant": "Ga", "share": 50, "cations": 4}, "added_cations_1e14_per_cm2": {"Ga": 1.81, "Sc": 1.81}, "method": "Learned potentials made this structure. NEP89 quenched the two films, and PET-MAD relaxed them, and then, with every mass set to 25 u, melted the middle of the stack at 5000 K, held it at 3200 K for 4.5 ps, cooled it to 1400 K in 9 ps and then to 100 K, and relaxed it. r²SCAN at 500 eV (PAW, Γ point, dipole correction) then relaxed it for up to 12 steps, towards 0.12 eV/Å. Atoms tagged 0 stayed where the potentials put them, and those tagged 2 moved as one body. The undoped stacks' and crystalline oxides' values were calculated beforehand in the DFT code, with the same PAW files. A threshold shift is the vacuum step of a blank, which is the same stack with a layer of HfO₂, less this stack's. The blank's layer has as many cations as this one. What HSE06 adds to the blank is taken from a blank with eight. No cell was tested for whether bonds still join the silica to the hafnia.", "check_against_measurements": "At this dose the method failed its check. With La, Al and Y, mean shifts from the blank were 0.165 V off, where predicting no shift gives 0.166, though the three came out in the measured order. From the stack with no layer, which wasn't the check's zero, they were 0.05 V off. The measured values were interpolated or scaled from other doses, and the other elements and quantities are unchecked at this one. No measured shift was compared for Ga. Measured with Sc alone, in other stacks: −0.05 V for a whole film of its oxide, with fixed charge taken out (Adachi et al., ECS Transactions 11(4), 157, 2007).", "limits": "There is no silicon channel, gate metal or fixed charge, and the layer was put at the interface by hand. The potentials have no explicit long-range electrostatics. PET-MAD's energies favour large dipoles more than r²SCAN's do, so it probably exaggerates differences between layers. The slab's free faces can set its gap. The melt's height is fixed by an assumed volume for each oxide, which the added thickness mostly repeats.", "note": "This is one small glass. Its step scatters from glass to glass by 0.6 to 1.2 V, depending on the layer, so only the mean of many is a prediction. A state's shares are as the DFT code divides it among the atoms, and another division would give other shares.", "zero_of_the_shifts": "The blank only adds HfO₂ to HfO₂, which should shift nothing, yet its vacuum step lies 0.21 ± 0.05 V from that of the stack with no layer, for an unknown cause. So the zero of these shifts is unsure by about that much, and those from the blank were mostly more negative than the measured ones. This layer's mean shift is negative from the blank and positive from the stack with no layer, so the calculation doesn't show which way it moves a threshold.", "threshold_shift_of_all_cells_V": {"mean": -0.055, "standard_error": 0.077, "cells": 127, "mean_from_the_stack_with_no_layer": 0.153}, "r2SCAN": {"vacuum_step_hafnia_less_silica_eV": -1.163, "slab_gap_eV": 4.259, "highest_filled_state_shares": {"O": 0.95, "Si": 0.03, "Hf": 0.01, "Sc": 0.0, "Ga": 0.0}, "lowest_empty_state_shares": {"O": 0.46, "Si": 0.0, "Hf": 0.54, "Sc": 0.0, "Ga": 0.0}, "threshold_shift_V": -0.829, "largest_force_left_eV_per_angstrom": 0.336, "dopants": {"Ga": {"effective_coordination_number": 4.3, "oxygen_bond_angstrom": 1.88, "share_of_its_oxygens_on_Si": 0.67, "share_of_its_oxygens_on_Hf": 0.67}, "Sc": {"effective_coordination_number": 4.35, "oxygen_bond_angstrom": 2.03, "share_of_its_oxygens_on_Si": 0.56, "share_of_its_oxygens_on_Hf": 0.67}}, "Si_O_Si_bridges": 42, "oxygens_on_one_Si": 13, "O_O_bonds": 0}, "structure_from_the_learned_potentials": {"cell_angstrom": [10.5, 10.5, 27.0], "elements": "O O O Si O Si O Si O O O Si Si O Si O Si O O Si O O O Si Si O O O Si Si O Si O Si O Si O Si O Si O O Si O Si O O O O Si O O O O O O O O O O Si O Si O Si O O O O O Si O Hf Hf O Hf O O O O O O Hf O Hf Hf O Hf O Hf O O O O O Hf Hf Hf O O Hf O Hf O O O O Hf Hf O O O Hf O O O Hf O O Hf O O O Hf O O O O O O Hf O Hf O O O Hf O O Hf O O Hf O O O Sc O Ga O Sc O Ga O", "tags": "1110100110100011111010010000001110010101011001001011010100111100100011102221121221221211112211121112121211212121221211222122212121112122121212211111111111", "positions_angstrom": [[2.236, 5.615, 9.51], [6.49, 2.944, 11.085], [4.668, 10.437, 9.477], [3.048, 6.274, 8.24], [5.421, 5.461, 9.44], [3.704, 4.766, 5.774], [3.866, 1.414, 7.285], [4.477, 0.125, 11.053], [9.742, 7.824, 11.102], [5.513, 8.206, 5.16], [0.614, 4.555, 11.284], [8.765, 9.824, 6.093], [5.03, 0.634, 8.102], [2.208, 0.648, 5.336], [2.468, 8.408, 11.402], [3.975, 1.696, 11.08], [5.592, 6.935, 8.81], [7.941, 9.682, 10.738], [8.455, 1.767, 9.648], [8.962, 6.721, 6.284], [4.0, 4.611, 11.922], [8.94, 5.704, 7.563], [10.147, 10.12, 5.248], [2.316, 1.736, 10.655], [7.987, 1.631, 8.079], [7.657, 6.452, 5.313], [0.04, 3.918, 8.721], [5.44, 9.821, 7.21], [5.764, 9.775, 5.603], [8.961, 4.293, 8.36], [3.157, 9.895, 11.619], [6.721, 8.754, 11.159], [1.934, 0.667, 9.493], [3.611, 1.467, 5.685], [2.461, 5.691, 5.172], [3.736, 5.983, 12.663], [8.666, 0.412, 7.282], [8.036, 2.973, 10.688], [1.766, 6.825, 7.418], [1.191, 9.804, 8.992], [6.324, 6.992, 7.357], [8.229, 4.363, 9.795], [1.616, 3.985, 14.997], [6.371, 1.542, 8.152], [6.106, 6.777, 5.752], [10.119, 10.286, 12.059], [8.414, 3.063, 7.43], [5.112, 5.533, 5.349], [1.882, 8.566, 9.873], [1.471, 6.856, 5.809], [6.227, 7.975, 9.856], [10.152, 9.798, 9.425], [4.819, 0.511, 5.008], [3.197, 3.636, 14.777], [8.879, 8.308, 6.689], [9.254, 5.405, 12.976], [3.632, 4.993, 7.395], [3.628, 3.132, 5.362], [1.518, 8.506, 12.708], [9.089, 2.995, 11.947], [9.532, 9.431, 10.867], [5.677, 9.859, 11.797], [1.202, 9.896, 5.755], [1.726, 8.403, 5.275], [10.111, 4.141, 12.49], [1.096, 9.805, 7.359], [4.09, 7.516, 8.438], [7.354, 10.024, 5.276], [5.657, 3.248, 15.625], [2.35, 3.167, 9.887], [1.225, 4.366, 9.791], [10.402, 6.494, 5.542], [3.946, 9.438, 21.558], [9.202, 9.433, 21.57], [5.092, 0.685, 21.992], [2.102, 9.392, 17.669], [1.339, 5.363, 15.86], [0.166, 2.433, 20.173], [6.591, 5.994, 15.948], [5.418, 5.937, 20.173], [5.088, 4.188, 21.987], [6.574, 7.73, 18.289], [3.942, 5.934, 21.557], [7.948, 2.433, 19.987], [9.768, 8.302, 15.952], [1.283, 0.685, 20.455], [1.256, 4.207, 18.39], [4.282, 1.708, 15.124], [1.184, 2.8, 16.121], [7.552, 6.074, 17.745], [0.169, 9.434, 20.175], [7.944, 5.936, 19.986], [5.981, 0.777, 15.851], [3.717, 4.25, 17.539], [6.958, 4.12, 18.082], [1.278, 7.684, 20.451], [9.96, 1.859, 15.633], [7.03, 2.399, 16.849], [9.253, 6.751, 17.029], [2.652, 0.69, 21.931], [1.275, 10.494, 13.197], [10.345, 7.679, 21.985], [2.396, 5.756, 17.814], [5.088, 7.685, 21.989], [3.592, 7.251, 11.611], [5.794, 8.696, 15.162], [7.906, 0.685, 21.949], [6.601, 7.237, 14.343], [3.943, 2.434, 21.56], [8.711, 7.731, 14.302], [2.691, 5.931, 19.968], [1.357, 8.367, 15.701], [1.28, 4.183, 20.453], [2.697, 9.446, 19.97], [8.281, 2.757, 15.357], [5.423, 9.438, 20.178], [2.426, 2.574, 17.903], [4.946, 6.166, 13.789], [2.649, 4.186, 21.926], [9.2, 2.43, 21.57], [0.163, 5.932, 20.17], [3.664, 1.503, 16.894], [7.903, 7.685, 21.943], [6.534, 4.185, 20.469], [10.345, 4.182, 21.988], [3.999, 9.321, 17.327], [2.696, 2.432, 19.969], [2.974, 0.585, 14.209], [2.649, 7.687, 21.921], [10.45, 9.506, 17.451], [8.803, 10.264, 18.222], [8.087, 9.344, 16.647], [9.198, 5.931, 21.569], [7.094, 7.643, 12.316], [7.902, 4.184, 21.943], [7.952, 9.442, 19.987], [5.902, 9.532, 16.965], [10.35, 0.682, 21.99], [10.449, 0.188, 14.755], [6.538, 0.686, 20.472], [2.36, 5.968, 13.539], [5.422, 2.435, 20.179], [6.533, 7.686, 20.47], [9.124, 1.54, 17.406], [6.788, 0.575, 18.264], [1.547, 0.752, 18.352], [4.718, 4.957, 15.756], [1.496, 1.631, 11.999], [2.23, 6.93, 15.052], [3.551, 6.588, 16.316], [4.869, 3.838, 10.433], [0.45, 3.599, 13.867], [9.042, 7.122, 12.552], [1.623, 7.593, 18.366]]}, "structure_after_r2SCAN": {"cell_angstrom": [10.5, 10.5, 27.0], "elements": "O O O Si O Si O Si O O O Si Si O Si O Si O O Si O O O Si Si O O O Si Si O Si O Si O Si O Si O Si O O Si O Si O O O O Si O O O O O O O O O O Si O Si O Si O O O O O Si O Hf Hf O Hf O O O O O O Hf O Hf Hf O Hf O Hf O O O O O Hf Hf Hf O O Hf O Hf O O O O Hf Hf O O O Hf O O O Hf O O Hf O O O Hf O O O O O O Hf O Hf O O O Hf O O Hf O O Hf O O O Sc O Ga O Sc O Ga O", "tags": "1110100110100011111010010000001110010101011001001011010100111100100011102221121221221211112211121112121211212121221211222122212121112122121212211111111111", "positions_angstrom": [[2.237, 5.628, 9.507], [6.358, 2.955, 10.986], [4.557, 10.5, 9.469], [3.048, 6.274, 8.24], [5.407, 5.548, 9.517], [3.704, 4.766, 5.774], [3.866, 1.414, 7.285], [4.361, 0.2, 11.044], [9.613, 7.853, 11.135], [5.513, 8.206, 5.16], [0.423, 4.756, 11.2], [8.765, 9.824, 6.093], [5.03, 0.634, 8.102], [2.208, 0.648, 5.336], [2.34, 8.506, 11.454], [3.848, 1.75, 11.118], [5.594, 6.983, 8.807], [7.906, 9.797, 10.813], [8.418, 1.784, 9.653], [8.962, 6.721, 6.284], [3.898, 4.642, 12.017], [8.94, 5.704, 7.563], [10.147, 10.12, 5.248], [2.178, 1.793, 10.738], [7.987, 1.631, 8.079], [7.657, 6.452, 5.313], [0.04, 3.918, 8.721], [5.44, 9.821, 7.21], [5.764, 9.775, 5.603], [8.961, 4.293, 8.36], [3.089, 9.941, 11.664], [6.629, 8.892, 11.07], [1.79, 0.746, 9.546], [3.611, 1.467, 5.685], [2.461, 5.691, 5.172], [3.46, 6.024, 12.653], [8.666, 0.412, 7.282], [7.914, 3.0, 10.638], [1.766, 6.825, 7.418], [1.094, 9.874, 8.998], [6.324, 6.992, 7.357], [8.164, 4.379, 9.753], [1.329, 4.685, 14.725], [6.371, 1.542, 8.152], [6.106, 6.777, 5.752], [10.191, 10.242, 12.027], [8.414, 3.063, 7.43], [5.112, 5.533, 5.349], [1.74, 8.656, 9.94], [1.471, 6.856, 5.809], [6.228, 8.143, 9.722], [10.042, 9.821, 9.384], [4.819, 0.511, 5.008], [2.891, 4.156, 14.789], [8.879, 8.308, 6.689], [8.869, 5.538, 12.783], [3.632, 4.993, 7.395], [3.628, 3.132, 5.362], [1.551, 8.569, 12.905], [8.942, 3.082, 11.906], [9.485, 9.45, 10.854], [5.602, 9.974, 11.746], [1.202, 9.896, 5.755], [1.726, 8.403, 5.275], [9.844, 4.362, 12.342], [1.096, 9.805, 7.359], [4.09, 7.516, 8.438], [7.354, 10.024, 5.276], [5.29, 3.871, 15.548], [2.253, 3.234, 9.99], [1.163, 4.437, 9.8], [10.402, 6.494, 5.542], [3.463, 10.182, 21.338], [8.72, 10.177, 21.35], [4.609, 1.429, 21.772], [1.724, 10.166, 17.51], [0.829, 6.033, 15.578], [-0.317, 3.177, 19.953], [6.197, 6.619, 15.853], [4.935, 6.681, 19.953], [4.606, 4.932, 21.767], [6.137, 8.431, 18.083], [3.459, 6.678, 21.337], [7.465, 3.177, 19.767], [9.352, 8.874, 15.824], [0.8, 1.429, 20.235], [0.788, 4.955, 18.174], [3.934, 2.301, 15.079], [0.834, 3.522, 15.973], [7.161, 6.754, 17.627], [-0.314, 10.179, 19.955], [7.461, 6.681, 19.766], [5.663, 1.394, 15.642], [3.27, 5.053, 17.456], [6.518, 4.827, 17.927], [0.795, 8.428, 20.231], [9.624, 2.624, 15.394], [6.688, 3.061, 16.71], [8.898, 7.377, 16.981], [2.169, 1.434, 21.71], [1.033, 10.71, 13.435], [9.862, 8.423, 21.765], [1.855, 6.513, 17.51], [4.605, 8.429, 21.768], [3.324, 7.23, 11.544], [5.45, 9.254, 14.948], [7.424, 1.429, 21.728], [6.197, 7.714, 14.213], [3.46, 3.178, 21.34], [8.337, 8.069, 14.208], [2.208, 6.675, 19.748], [0.853, 9.055, 15.284], [0.797, 4.927, 20.233], [2.214, 10.19, 19.75], [7.918, 3.512, 15.221], [4.94, 10.182, 19.958], [2.022, 3.327, 17.693], [4.574, 6.516, 13.754], [2.166, 4.93, 21.706], [8.717, 3.175, 21.35], [-0.32, 6.676, 19.95], [3.412, 2.225, 16.909], [7.42, 8.43, 21.723], [6.051, 4.93, 20.249], [9.862, 4.926, 21.767], [3.595, 9.947, 17.079], [2.213, 3.177, 19.749], [2.644, 0.973, 14.38], [2.166, 8.431, 21.7], [10.068, 10.152, 17.243], [8.412, 10.934, 17.996], [7.699, 9.95, 16.45], [8.715, 6.675, 21.349], [6.832, 7.716, 12.186], [7.419, 4.928, 21.723], [7.469, 10.187, 19.767], [5.513, 10.154, 16.733], [9.867, 1.426, 21.77], [10.043, 0.894, 14.593], [6.055, 1.43, 20.252], [1.993, 5.969, 13.436], [4.94, 3.179, 19.959], [6.05, 8.43, 20.25], [8.754, 2.184, 17.173], [6.39, 1.248, 18.052], [1.1, 1.504, 18.133], [4.345, 5.569, 15.765], [1.364, 1.731, 12.081], [1.75, 7.555, 14.588], [3.014, 7.228, 15.944], [4.741, 3.931, 10.462], [0.154, 3.947, 13.738], [8.704, 7.275, 12.544], [1.193, 8.347, 18.13]]}, "run_times": ["melt and quench of 2 cells with the learned potential PET-MAD, 64 runs (154 atoms): 1,962 to 5,348 s each on 4 vCPUs (AMD EPYC, Intel Xeon).", "r²SCAN relaxation, 128 runs (154 atoms): 89 to 797 s each on 16 vCPUs (AMD EPYC, Intel Xeon).", "HSE06 single point, 4 runs (154 atoms): 390 to 873 s each on 16 vCPUs (AMD EPYC, Intel Xeon)."]}